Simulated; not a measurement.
{"formula": "Ca2Sn3O8", "space_group": "P6_3mc", "property": "band gap", "method": {"name": "HSE06, without phonons or spin–orbit coupling, but for the values that name the coupling", "program": "dft", "known_error": "In our tests on 31 oxides and halides of Zn, Cd, Ga, In, Ge, Sn or Sb, HSE06's gap was nearly always narrower than the measured one, by 0.55 eV on average."}, "notes": ["The change that spin–orbit coupling makes to the gap is from HSE06 made self-consistent with it."], "caution": "The crystal's structure or ground state is in some doubt; see the notes after the results.", "values": {"band_gap_eV": 3.92, "gap_type": "indirect", "valence_top_at": "M", "conduction_bottom_at": "Γ", "least_direct_gap_eV": 3.95, "least_direct_gap_at": "Γ", "band_gap_with_spin_orbit_eV": 3.92, "least_direct_gap_with_spin_orbit_eV": 3.95}, "structure": {"cell": {"a": 6.391, "c": 10.432}, "sites": [["Ca", "2b", "1/3", "2/3", 0], ["Ca", "2b", "1/3", "2/3", 0.3845], ["Sn", "6c", 0.1643, 0.8357, 0.6693], ["O", "2a", 0, 0, 0.065], ["O", "2b", "1/3", "2/3", 0.7772], ["O", "6c", 0.161, 0.839, 0.2626], ["O", "6c", 0.4765, 0.5235, 0.5597]], "relaxed_in": "r²SCAN", "starting_structure": "a calculated one from the Alexandria database"}, "ground_state": {"method": "r²SCAN", "program": "dft", "energy_above_hull_meV_per_atom": 81, "band_gap_eV": 2.84, "band_gap_with_spin_orbit_eV": 2.84, "magnetic_order": "none"}, "notes_on_the_results": {"notes": ["The remaining notes are on the crystal's structure and ground state.", "Another structure of this formula, one from the Materials Project in space group C2/m, lies 65 meV per atom below the crystal."]}, "run_times": {"this_property": ["HSE06 single point with band energies, 2 runs (26 atoms): 51 s (18 k-points, bands at 2 k-points) and 1.8 min (48 k-points, bands at 5 k-points) on 16 vCPUs (AMD EPYC).", "HSE06+SOC single point with band energies (26 atoms, 18 k-points, bands at 2 k-points): 9.2 min on 16 vCPUs (AMD EPYC).", "Together these used 3.2 vCPU-hours."]}}